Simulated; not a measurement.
{"formula": "RbTa(PO4)2", "space_group": "C2/m", "property": "band gap under pressure", "method": {"name": "r²SCAN, from cells of slightly less and more volume with the shape and atoms relaxed, at 0 K", "program": "dft", "known_error": "In our tests of r²SCAN on nine mostly stiff crystals without moments, the gap's dE/d ln V was on average 1.0 eV from the measured one and its dE/dP 7 meV per GPa, though a soft crystal's error per GPa can be many times that."}, "notes": ["The slopes leave out spin–orbit coupling, which can change them.", "The remaining notes are on the crystal's structure and ground state.", "In a wide-gap oxide of Ti, V, Nb, Ta, Mo or W, the gap in r²SCAN is typically 0 to 15% below the measured edge of absorption, by our tests."], "caution": "Some of these results are doubtful; see the notes after them.", "structure": {"cell": {"a": 8.641, "b": 5.24, "c": 8.418, "beta": 93.38}, "sites": [["Rb", "2a", 0, 0, 0], ["Ta", "2c", 0, 0, 0.5], ["P", "4i", 0.3578, 0, 0.7027], ["O", "4i", 0.2149, 0, 0.5807], ["O", "4i", 0.3182, 0, 0.8708], ["O", "8j", 0.0446, 0.2632, 0.3416]], "relaxed_in": "r²SCAN", "starting_structure": "a calculated one from the Materials Project"}, "values": {"gap_slope_with_pressure_meV_per_GPa": 20.5, "gap_slope_with_log_volume_eV": -0.49, "least_direct_gap_slope_with_log_volume_eV": null, "hydrostatic_bulk_modulus_GPa": 23.7}, "ground_state": {"method": "r²SCAN", "program": "dft", "energy_above_hull_meV_per_atom": 0, "band_gap_eV": 3.95, "band_gap_with_spin_orbit_eV": 3.87, "magnetic_order": "none"}, "notes_on_the_results": {"notes": ["With 2% less and more volume (steps of 0.02 in ln V), and the shape and atoms relaxed, the pressure changes by +0.50 and −0.45 GPa, which is a bulk modulus of 23.7 GPa. Each 1% of volume changes a by 0.30%, b by 0.03% and c by 0.65%, and the angles too.", "The r²SCAN gap changes by +9 meV when squeezed and by −10 meV when stretched, so dE/d ln V is −0.49 eV and dE/dP is 20.5 meV per GPa.", "The least direct gap changes by −4 meV when squeezed and by −11 meV when stretched. Those make no single slope. The squeezed side alone gives a dE/d ln V of 0.18 eV and the stretched side −0.56, and neither counts as a result.", "A slope of under 1 eV in the volume is within the method's error, so even its sign is unsure."]}, "run_times": {"this_property": ["r²SCAN relaxation in a fixed cell, 7 runs (12 atoms, 243 k-points): from 12 s (2 steps) to 18 s (6 steps) on 16 vCPUs (AMD EPYC), summing to 1.8 min.", "r²SCAN single point with band energies, 3 runs (12 atoms): from 10 s (48 k-points, bands at 45 k-points) to 11 s (50 k-points, bands at 45 k-points) on 4 vCPUs (AMD EPYC), summing to 32 s.", "Together these used 31 vCPU-minutes."]}}